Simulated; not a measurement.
{"what": "Modifying a surface, as before an etch: added Br, on bare TiN(100)", "coverage": "4 Br atoms in the cell, which is 5.6 per nm², or 1/2 for each (1×1) cell of the unreconstructed face", "series": "The coverage changes, through 1, 2, 4, 6, 8 and 12 in the cell.", "method": "Plane-wave PAW DFT in our DFT code, with a smooth cutoff centred on 570 eV, a shifted 4×4 mesh, a dipole correction, and Gaussian smearing of 0.2 eV, extrapolated to zero. Slabs and gases were relaxed in r²SCAN+rVV10. RPBE and rev-vdW-DF2 are single points on the r²SCAN+rVV10 structures and lattice, and of those only rev-vdW-DF2 has dispersion. The cell keeps the untreated lattice, so a modified layer can be strained. Energies have no zero-point, thermal or spin–orbit terms, and none is a barrier. Each slab's energy had a search for lower electronic states, spin-polarised ones included. Each gas is the lowest of a few shapes, in each functional's own lowest spin, which needn't be the measured ground state.", "starting_surface": "Ti₃₂N₃₂, over 71.4 Å². The slab was cut from the bulk crystal, with 4 atomic layers. The lowest 2 are held at the bulk's places.", "search": "Basin hopping with short anneals, on the learned potentials PET-MAD-XS and PET-MAD-S (1.6), which have no spin, tried 6,854 structures, with the added atoms on the surface, in its bonds and beneath it. The lowest structures with other added elements were also tried here, first on a learned potential. The surface's own atoms could move, but none was added or lost. A structure didn't count if a molecule had come off, if two like added atoms had bonded, if one lay among the held atoms, or if it stood over 6 Å above the starting top. DFT calculated 4 of them and relaxed 1, with PET-MAD-S choosing the optimiser's steps. DFT ranked them without spin, apart from the few that had a search for lower states. The lowest in this cell needn't be the real surface's form, nor one that it can reach.", "known_errors": "This surface's values haven't been checked against measurements. On elemental metals, r²SCAN+rVV10 overbound 14 measured adatoms by a mean 12% of their bonds (0.41 eV), and RPBE erred by 5%. Against nine measured enthalpies of reactions among main-group gases, the bare electronic energies were off by a mean 2% (0.16 eV) in r²SCAN+rVV10, 8% in RPBE, 5% in rev-vdW-DF2 and 2% in HSE06. Against four of tungsten's fluorides, which also lack spin–orbit coupling, r²SCAN+rVV10 overbound by a mean 7% (0.9 eV). Removal energies haven't been checked against measurements, and aren't etch rates. They can jump by several eV between coverages, with how well the hole heals. Of about 1,600 whose remaining atoms another calculation also reached, a fifth were over 10% lower with the rest in its lowest known form. RPBE's removal energies can be far below the others'. In one test each on Si, TiN and HfO₂, relaxing the slabs in RPBE at its own volume raised them by 1, 5 and 19% (up to 0.65 eV), which closed under a fifth of that difference. A second search, twice as hard and from another seed, ended over 0.05 eV a cell above or below the first in 3 of 78 plain overlayers, and in 33 of 76 rebuilt layers. Those 33 differed by a median 3% of the mean reaction energy (0.04 eV), and four by over 10%. On the same structures and one k-point, VASP differed from our DFT code by a mean 0.7% in both 173 reaction energies (0.01 eV) and 100 removal energies (0.03 eV). We relaxed six structures on this face again in r²SCAN+rVV10, on a slab with two more free layers. That raised their mean reaction energies by 1 to 5% (0.05 to 0.13 eV), and moved their changes of the work function by at most 4%.", "lowest_structure_in_r²SCAN+rVV10": "The added atoms lie on the surface, and break none of its back bonds.", "reaction_energies_eV (negative is downhill)": [{"reaction": "1/2 Br₂(g) → Br(surface)", "mean_from_the_starting_surface": {"r²SCAN+rVV10": -2.28, "RPBE": -1.59, "rev-vdW-DF2": -1.98}, "methods_on_its_sign": "they agree", "mean_from_2_to_4_in_the_cell": {"r²SCAN+rVV10": -2.15, "RPBE": -1.41, "rev-vdW-DF2": -1.88}}, {"reaction": "Br(g) → Br(surface)", "mean_from_the_starting_surface": {"r²SCAN+rVV10": -3.45, "RPBE": -2.71, "rev-vdW-DF2": -3.22}, "methods_on_its_sign": "they agree"}, {"reaction": "HBr(g) → Br(surface) + 1/2 H₂(g)", "mean_from_the_starting_surface": {"r²SCAN+rVV10": -1.75, "RPBE": -1.12, "rev-vdW-DF2": -1.54}, "methods_on_its_sign": "they agree"}], "taking_off_an_atom": {"about": "The energy to take one atom of the surface into the gas, alone or with ligands from within 5 Å. PET-MAD-S ranked up to 12 unlike atoms that have enough within that reach, mostly with only their own and the nearest others, and DFT relaxed what the easiest of those left behind. That had no further search, so each value is an upper bound on its reaction's energy in this cell. A lone atom was taken from a modified site. Bonds and moves are net changes, since a like atom can drop into the hole. Only these products were tried.", "from_this_surface": [{"leaves_as": "TiBr(g)", "its_unpaired_electrons_in_r²SCAN+rVV10": 3, "energy_eV": {"r²SCAN+rVV10": 7.68, "RPBE": 6.42, "rev-vdW-DF2": 8.08}, "methods_on_the_sign": "they agree", "bonds_cut": {"Ti–N": 5}, "its_ligands": "It had 1 of its 1 ligand already.", "atoms_tried": 2, "largest_move_of_the_rest_Å": 0.12}, {"leaves_as": "TiBr₄(g)", "its_unpaired_electrons_in_r²SCAN+rVV10": 0, "energy_eV": {"r²SCAN+rVV10": 5.5, "RPBE": 3.0, "rev-vdW-DF2": 5.03}, "methods_on_the_sign": "they agree", "bonds_cut": {"Ti–Br": 4, "Ti–N": 5}, "its_ligands": "It had none of its 4 ligands, and took 4 from other atoms.", "atoms_tried": 1, "largest_move_of_the_rest_Å": 0.3}], "from_the_starting_surface": [{"leaves_as": "Ti(g)", "its_unpaired_electrons_in_r²SCAN+rVV10": 4, "energy_eV": {"r²SCAN+rVV10": 8.52, "RPBE": 8.07, "rev-vdW-DF2": 9.17}, "methods_on_the_sign": "they agree", "bonds_cut": {"Ti–N": 5}, "atoms_tried": 1, "largest_move_of_the_rest_Å": 0.13}]}, "the_modified_layer": {"about": "All in r²SCAN+rVV10, as means over each group. For the surface's own atoms, two numbers are the values before and after the modification. Bonds are judged by distance. A back bond joins two of the starting surface's atoms, other than H and terminal groups, and counts as broken once it's 25% longer or another atom has gone into it. ICOHP (more negative for a stronger covalent bond, and not a bond energy) and the bond order ICOBI come from our DFT code's own, still provisional projection, and compare only between bonds of the same elements. Bader's charges are left out where their basins are in doubt. Löwdin's depend on the projection, and show only trends.", "added_atoms": [{"atoms": "4 Br, bonded to 1 Ti", "height_over_those_Å": 2.4, "Bader_charge_e": -0.52, "Löwdin_charge_e": -0.26, "Br–Ti": {"length_Å": 2.399, "ICOHP_eV": -4.3, "ICOBI": 0.96}}], "lowest_and_highest_added_atom_over_the_starting_top_Å": [2.53, 2.53], "mean_distance_to_the_nearest_like_added_atom_Å": {"Br": 4.22}, "the_surface's_atoms": [{"atoms": "4 Ti, bonded to 1 Br of the added atoms", "rise_Å": 0.28, "Bader_charge_e": [1.84, 1.97], "change_of_Löwdin_charge_e": 0.06, "back_bonds_an_atom": {"before": 5.0, "kept": 5.0}, "kept_back_bonds": {"to": "N", "length_Å": [2.092, 2.149], "ICOHP_eV": [-3.52, -3.06], "ICOBI": [0.578, 0.487]}}], "broken_back_bonds_in_the_cell": 0}, "levels_eV": {"work_function_before_and_after": {"r²SCAN+rVV10": [2.8, 5.79], "RPBE": [2.63, 5.55], "rev-vdW-DF2": [3.19, 5.83]}, "its_change": {"r²SCAN+rVV10": 2.99, "RPBE": 2.92, "rev-vdW-DF2": 2.64}}, "other_structures": {"others_that_r²SCAN+rVV10_relaxed_to_within_0.01_to_0.2_eV_a_cell": 0}, "structure": {"about": "Relaxed in r²SCAN+rVV10, in Cartesian Å, and without its 32 deepest atoms.", "cell": [[8.449, 0.0, 0.0], [0.0, 8.449, 0.0], [0.0, 0.0, 26.0]], "added": ["Br 4.23 0.00 10.91", "Br 0.00 4.23 10.91", "Br 0.00 0.00 10.91", "Br 4.23 4.23 10.91"], "others": ["Ti 4.22 8.45 8.51", "Ti 8.45 4.22 8.51", "Ti 0.00 8.45 8.51", "Ti 4.22 4.22 8.51", "N 4.22 6.34 8.29", "N 2.11 0.00 8.29", "N 2.11 4.22 8.29", "N 4.22 2.11 8.29", "N 6.34 4.22 8.29", "N 0.00 6.34 8.29", "N 6.34 0.00 8.29", "N 0.00 2.11 8.29", "Ti 2.11 6.34 8.24", "Ti 2.11 2.11 8.24", "Ti 6.34 6.34 8.24", "Ti 6.34 2.11 8.24", "N 4.22 4.22 6.26", "N 0.00 4.22 6.26", "N 0.00 0.00 6.26", "N 4.22 0.00 6.26", "N 2.11 6.34 6.25", "N 2.11 2.11 6.25", "N 6.34 6.34 6.25", "N 6.34 2.11 6.25", "Ti 6.34 4.22 6.22", "Ti 0.00 6.34 6.22", "Ti 2.11 4.22 6.22", "Ti 6.34 0.00 6.22", "Ti 0.00 2.11 6.22", "Ti 4.22 2.11 6.22", "Ti 4.22 6.34 6.22", "Ti 2.11 0.00 6.22"]}, "run_times": ["r²SCAN+rVV10 relaxation of the starting surface in our DFT code, with other functionals' single points (64 atoms): 906 s on 16 vCPUs (AMD EPYC).", "r²SCAN+rVV10 relaxations of a gas in our DFT code, with other functionals' single points, 7 runs (1 to 5 atoms): 29 to 1,545 s each on 8 vCPUs (AMD EPYC, AMD EPYC 9755).", "relaxations with the treatment undone, on the learned potential PET-MAD-S (1.6): 18 s on 32 vCPUs (AMD EPYC 9755).", "r²SCAN+rVV10 relaxations of the surfaces that products leave behind, in our DFT code, with other functionals' single points, 3 runs (63 to 66 atoms): 399 to 2,696 s each on 32 vCPUs (AMD EPYC, AMD EPYC 9755, Intel Xeon).", "basin hopping on the learned potentials PET-MAD-XS and PET-MAD-S (1.6), 2 runs (68 atoms): 567 to 599 s each on 16 vCPUs (AMD EPYC, Intel Xeon).", "r²SCAN+rVV10 relaxations of a coverage's candidates in our DFT code, with other functionals' single points (68 atoms): 1,187 s on 32 vCPUs (AMD EPYC 9755).", "relaxations with a learned potential, and not DFT (68 atoms): 1 s on one shared H100."]}